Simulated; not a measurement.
{"formula": "CeEuV2O8", "space_group": "I-4m2", "property": "Bader charges", "method": {"name": "r²SCAN, with Bader's analysis of the density", "program": "our DFT code", "known_error": "In our tests on over 100 crystals, our DFT code's and VASP's mean charges of an element differed by 0.01 e in the median, and by about 0.3 e at most, in perchlorates, where our DFT code's match a calculation with all the electrons."}, "notes": ["A Bader charge is not an oxidation state: in a salt it's usually smaller, and in an alloy it also counts how the atoms share the space.", "Our own script averages the atoms' charges, and gives any maximum of the density on a bond between two like atoms of a non-metal or metalloid to those atoms.", "Electrons between the atoms, as in an electride, count as an atom's unless the density has a maximum there.", "The remaining notes are on the crystal's structure and ground state.", "r²SCAN leaves the 4f electron of trivalent Ce at the Fermi level, which can make an insulator a metal. A partly filled 4f shell has several states in r²SCAN, and a calculation can end in one that is up to 0.1 eV per atom above the lowest. r²SCAN can make the volume of a compound of divalent Eu 5% too small. It also binds trivalent Eu too weakly, by about 0.6 eV for each Eu atom beyond its usual error, in our test against measurement.", "r²SCAN can give a metal moments that are too large, or that the real one lacks, and can choose the wrong order."], "caution": "The crystal's structure or ground state is in some doubt; see the notes after the results.", "values": {"mean_charges_e": {"Ce": 2.38, "Eu": 2.03, "V": 2.26, "O": -1.12}, "mean_basin_volumes_Å3": {"Ce": 16.1, "Eu": 15.4, "V": 7.5, "O": 15.7}}, "structure": {"cell": {"a": 7.315, "c": 6.425}, "sites": [["Ce", "2a", 0, 0, 0], ["Eu", "2c", 0, 0.5, 0.25], ["V", "2b", 0, 0, 0.5], ["V", "2d", 0, 0.5, 0.75], ["O", "8i", 0.1782, 0, 0.6721], ["O", "8i", 0.3178, 0, 0.0831]], "relaxed_in": "r²SCAN", "starting_structure": "a calculated one, made by putting other elements into a structure from the Materials Project or the Crystallography Open Database and relaxing it with the learned potential PET-OMat"}, "ground_state": {"method": "r²SCAN", "program": "our DFT code", "energy_above_hull_meV_per_atom": 0, "magnetic_order": "ferromagnetic", "kind_of_order_is_decided_in_this_method": false}, "notes_on_the_results": {"notes": ["The remaining notes are on the crystal's structure and ground state.", "Its Eu has a moment of about 6 μB, which marks it as trivalent, or nearly so. The real trivalent ion has no moment in its ground state, since its orbital moment, which is left out here, cancels its spin. r²SCAN also puts its one empty majority-spin 4f level at or just above the Fermi level, which closes any real gap or makes it far too narrow.", "The magnetic order is undecided, since the lowest states are too close to rank with confidence.", "The ground state's Fermi level lies less than 0.1 eV above a gap of about 0.5 eV, with 1 electron between them for every 12 atoms, and less than 0.1 eV below a gap of about 0.7 eV, with 1 hole between them for every 12 atoms. r²SCAN puts europium's filled 4f states too high, which often closes a gap, and then makes its magnetic order unreliable. In that functional the crystal's electrons nearly fill whole bands, so the real one may well be a semiconductor."]}, "run_times": {"this_property": ["Our DFT code, r²SCAN single point with Bader charges (24 atoms, 256 k-points, spin-polarised): 13 min on 32 vCPUs (AMD EPYC)."]}}